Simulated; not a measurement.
{"formula": "Ti6PtAs2", "space_group": "P-62m", "property": "Bader charges", "method": {"name": "r²SCAN, with Bader's analysis of the density", "program": "our DFT code", "known_error": "In our tests on over 100 crystals, our DFT code's and VASP's mean charges of an element differed by 0.01 e in the median, and by about 0.3 e at most, in perchlorates, where our DFT code's match a calculation with all the electrons."}, "notes": ["Sites are numbered by element in the order of the structure's list, and are given only where an element's atoms differ by 0.05 e or more.", "A Bader charge is not an oxidation state: in a salt it's usually smaller, and in an alloy it also counts how the atoms share the space.", "Our own script averages the atoms' charges, and gives any maximum of the density on a bond between two like atoms of a non-metal or metalloid to those atoms.", "Electrons between the atoms, as in an electride, count as an atom's unless the density has a maximum there.", "The values leave out spin–orbit coupling."], "values": {"mean_charges_e": {"Ti": 1.1, "Pt": -2.68, "As": -1.95}, "charges_of_unlike_sites_e": {"Ti1": 1.05, "Ti2": 1.14}, "mean_basin_volumes_Å3": {"Ti": 11.9, "Pt": 26.7, "As": 24.1}}, "structure": {"cell": {"a": 7.035, "c": 3.419}, "sites": [["Ti", "3f", 0.4137, 0, 0], ["Ti", "3g", 0.7363, 0, 0.5], ["Pt", "1a", 0, 0, 0], ["As", "2d", "1/3", "2/3", 0.5]], "relaxed_in": "r²SCAN", "starting_structure": "a calculated one from the Alexandria database"}, "ground_state": {"method": "r²SCAN", "program": "our DFT code", "energy_above_hull_meV_per_atom": 41, "magnetic_order": "none"}, "run_times": {"this_property": ["Our DFT code, r²SCAN single point with Bader charges (9 atoms, 735 k-points): 32 s on 4 vCPUs (AMD EPYC)."]}}